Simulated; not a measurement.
{"formula": "HfZr3S8", "space_group": "R-3m", "property": "one free layer's structure and bands, and the energy to peel it off the crystal", "method": {"name": "r²SCAN+rVV10, with HSE06 for the gap that is marked so", "program": "dft", "known_error": "In our tests its exfoliation energies lay within the wide scatter of measurements for three crystals and 35% under the one measurement for a fourth, the gaps of 11 monolayers were on average a fifth narrower than tunnelling spectra give on a substrate (which itself narrows them), and the ionisation energies of three dichalcogenides were within 0.15 eV of the usual values on a substrate, so that with the narrow gaps their affinities came out 0.4 to 0.6 eV too large, while wide-gap BN's ionisation energy was 1.5 eV too small. Those tests were all without HSE06."}, "notes": ["The layer's other figures leave out spin–orbit coupling.", "The shortest contact between the crystal's layers is S–S.", "The layer was relaxed with about 14 Å of vacuum between its images, keeping its symmetry, and wasn't tested for distortions or unstable vibrations. Its cell is converged to about 0.3% by its stress, with any steps made between relaxations in fixed cells.", "The space group and the ground state are the bulk crystal's, as are the sizes of the errors in the later notes, though their warnings about the method hold for the layer too.", "The remaining notes are on the crystal's structure and ground state.", "The gap in r²SCAN+rVV10 is typically 20 to 30% too narrow, by our tests."], "caution": "Some of these results are doubtful; see the notes after them.", "structure": {"free_layer": {"layer_group_in_its_standard_setting": "p-3m1", "cell": {"a": 7.334, "b": 7.334, "gamma": 120.0}, "columns": ["element", "x", "y", "height_Å"], "atoms": [["Hf", 0.0, 0.0, 0.0], ["Zr", 0.0, 0.5, 0.0], ["Zr", 0.5, 0.0, 0.0], ["Zr", 0.5, 0.5, 0.0], ["S", 0.6667, 0.3333, -1.442], ["S", 0.1653, 0.3305, -1.438], ["S", 0.1653, 0.8347, -1.438], ["S", 0.6695, 0.8347, -1.438], ["S", 0.3305, 0.1653, 1.438], ["S", 0.8347, 0.1653, 1.438], ["S", 0.8347, 0.6695, 1.438], ["S", 0.3333, 0.6667, 1.442]], "relaxed_in": "r²SCAN+rVV10"}, "bulk_crystal": {"cell": {"a": 7.334, "c": 18.008}, "sites": [["Hf", "3a", 0, 0, 0], ["Zr", "9e", 0.5, 0, 0], ["S", "6c", 0, 0, 0.2533], ["S", "18h", 0.1653, 0.8347, 0.0798]], "relaxed_in": "r²SCAN+rVV10", "starting_structure": "a calculated one from the Alexandria database"}}, "values": {"exfoliation_energy_meV_per_Å2": 16.0, "exfoliation_energy_meV_per_atom": 62, "exfoliation_energy_from_a_better_stacking_meV_per_Å2": 17.9, "layer_band_gap_eV": 1.5, "layer_gap_is_direct": true, "layer_valence_top_at": "Γ", "layer_conduction_bottom_at": "Γ", "layer_band_gap_hse06_eV": 2.0, "layer_band_gap_with_spin_orbit_eV": 1.46, "layer_ionisation_energy_eV": 6.77, "layer_electron_affinity_eV": 5.27, "layer_magnetic_order": "none", "layer_thickness_between_outermost_nuclei_Å": 2.88, "layer_strain_when_freed_percent": 0.0, "layer_spacing_in_the_crystal_Å": 6.0, "shortest_contact_between_layers_Å": 3.76}, "ground_state": {"method": "r²SCAN+rVV10", "program": "dft", "energy_above_hull_meV_per_atom": 8, "magnetic_order": "none"}, "notes_on_the_results": {"notes": ["By an estimate from runs of rigid layers, the crystal would gain 1.9 meV/Å² by sliding its layers to another stacking.", "Where the edges lie is less sure than the gap, since other valleys may come close.", "In HSE06, by the DFT code, at the same positions and without spin–orbit coupling, the layer's gap is 2.00 eV, direct or nearly so. The crystal's gap in HSE06 is 1.61 eV.", "In the DFT code's r²SCAN+rVV10, the layer's gap is 1.46 eV with spin–orbit coupling and 1.50 eV without.", "The remaining notes are on the crystal's structure and ground state.", "The crystal's relaxation began in space group C2/m with 12 atoms in the primitive cell, and ended within 0.03 Å of the higher symmetry of space group R-3m."]}, "run_times": {"this_property": ["r²SCAN+rVV10 single point, 10 runs (12 atoms): from 9 s (45 k-points) to 17 s (9 k-points, cell with vacuum) on 4 vCPUs (AMD EPYC), summing to 2.2 min.", "r²SCAN+rVV10 relaxation in a fixed cell, 2 runs (12 atoms, 9 k-points, cell with vacuum): 14 s (4 steps) and 19 s (2 steps) on 4 vCPUs (AMD EPYC).", "r²SCAN+rVV10 single point with band energies, 4 runs (12 atoms, 9 k-points, cell with vacuum): from 12 s (bands at 3 k-points) to 18 s (bands at 14 k-points) on 4 vCPUs (AMD EPYC), summing to 61 s.", "HSE06 single point with band energies (12 atoms, 18 k-points, bands at 2 k-points, cell with vacuum): 24 s on 32 vCPUs (AMD EPYC).", "HSE06 single point with band energies (12 atoms, 60 k-points, bands at 1 k-point): 30 s on 16 vCPUs (AMD EPYC).", "r²SCAN+rVV10+SOC single point with band energies (12 atoms, 9 k-points, bands at 7 k-points, cell with vacuum): 18 s on 16 vCPUs (AMD EPYC).", "Together these used 41 vCPU-minutes."]}}